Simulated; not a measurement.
{"formula": "Sc6Pd7Al16", "space_group": "Fm-3m", "property": "Raman spectrum", "method": {"name": "harmonic modes at Γ, from force constants by displacements in r²SCAN", "program": "The DFT code, with our own scripts for the modes and their symmetries", "known_error": "In our tests on 8 metals, half of 23 measured Raman lines were met within 2.1%, but three were 13 to 15% off."}, "notes": ["The lines' areas aren't calculated.", "Scattering by magnons is left out.", "The k-points can move a metal's low modes far: in our tests a denser mesh raised one by half in one metal, and made a large imaginary one real in another."], "caution": "Some of these results are doubtful; see the notes after them.", "structure": {"cell": {"a": 12.408}, "sites": [["Sc", "24e", 0.308, 0, 0], ["Pd", "4a", 0, 0, 0], ["Pd", "24d", 0, 0.25, 0.25], ["Al", "32f", 0.1202, 0.1202, 0.1202], ["Al", "32f", 0.3327, 0.3327, 0.3327]], "relaxed_in": "r²SCAN", "starting_structure": "a calculated one from the Materials Project"}, "values": {"lines_allowed_by_symmetry": 11, "strongest_line_cm-1": null, "strongest_line_percent_of_area": null, "strongest_line_efficiency_1e-9_per_cm_per_sr": null, "total_efficiency_1e-9_per_cm_per_sr": null, "lines": [{"frequency_cm-1": 107, "symmetry": "Eg", "kinetic_energy_and_motion": "Sc 92%"}, {"frequency_cm-1": 162, "symmetry": "T2g", "kinetic_energy_and_motion": "Al 50%, Sc 50%"}, {"frequency_cm-1": 176, "symmetry": "A1g", "kinetic_energy_and_motion": "Sc 99%"}, {"frequency_cm-1": 226, "symmetry": "T2g", "kinetic_energy_and_motion": "Al 72%, Sc 28%"}, {"frequency_cm-1": 234, "symmetry": "A1g", "kinetic_energy_and_motion": "Al 99%"}, {"frequency_cm-1": 241, "symmetry": "Eg", "kinetic_energy_and_motion": "Al 92%"}, {"frequency_cm-1": 246, "symmetry": "T2g", "kinetic_energy_and_motion": "Al 90%"}, {"frequency_cm-1": 267, "symmetry": "T2g", "kinetic_energy_and_motion": "Al 89%"}, {"frequency_cm-1": 357, "symmetry": "A1g", "kinetic_energy_and_motion": "Al 100%"}, {"frequency_cm-1": 367, "symmetry": "Eg", "kinetic_energy_and_motion": "Al 100%"}, {"frequency_cm-1": 371, "symmetry": "T2g", "kinetic_energy_and_motion": "Al 99%"}], "optical_modes_by_where_symmetry_allows_them": {"Raman": "3A1g + 3Eg + 5T2g", "infrared": "9T1u", "neither Raman nor infrared": "3A2u + 3Eu + 3T1g + 5T2u"}}, "ground_state": {"method": "r²SCAN", "program": "dft", "energy_above_hull_meV_per_atom": 6, "magnetic_order": "ferromagnetic", "kind_of_order_is_decided_in_this_method": false}, "notes_on_the_results": {"notes": ["In r²SCAN the crystal has no gap, so any laser would be in resonance.", "A separate calculation of its harmonic spectrum, by frozen waves, found no imaginary mode at its own wavevectors.", "The remaining notes are on the crystal's structure and ground state.", "The magnetic order is undecided, since the lowest states are too close to rank with confidence. DFT often gives a metal weak moments that the real one lacks, so this one's may not be real."]}, "run_times": {"this_property": ["r²SCAN finite-difference Γ-point phonons with their ground state (29 atoms, 6×6×6 k-mesh, spin-polarised): 14 min on 16 vCPUs (AMD EPYC)."]}}